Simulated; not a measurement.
{"formula": "KBi2", "space_group": "Fd-3m", "property": "orbital make-up of the electronic states", "method": {"name": "r²SCAN+rVV10, with Löwdin's projections of the states", "program": "our DFT code", "known_error": "In our tests on 61 crystals, our DFT code and VASP agreed within 0.05 eV on a centre and 1 point on a share nine times in ten, but another choice of orbitals often changes a share by 10 to 60% of itself, and typically moves a centre by 0.1 eV, or by 0.3 for an early metal's d and 0.7 for a metal's p."}, "notes": ["Our DFT code projects the states on free atoms' orbitals, made orthogonal by Löwdin's method, and our own script averages over energy, so counts and shares are approximate.", "A shell's centre is the mean energy of the middle 80% of its filled states, over all its element's atoms, and its marks are the means around their 10% and 90% points. Its count includes its share of the bonds, so a formally empty shell has one too.", "Energies are from the Fermi level, and states are counted down to −17 eV. A shell may have gaps between its marks, so its centre is a mean and needn't be a level. Weight in a distant band can pull a mark far out, and the centre too.", "Densities of states are of both spins, and are converged to about 5%, except beside narrow peaks and in dips. Those at the Fermi level are averaged over about 0.1 eV, so beside a steep edge they take in its tail.", "The empty d shell of K isn't projected on, though those of Ca, Sr and Ba are. So the other atoms' figures take in part of that weight, and can read up to about a fifth higher than they would beside one of those three.", "The rest of the states lies in shells that aren't named, such as most elements' outer s, or in no orbital, as between the atoms. Most metals' empty p shells aren't projected on, so their neighbours' counts and shares take in part of that weight.", "These states are calculated without spin–orbit coupling, which would split Bi 6p."], "caution": "The crystal's structure or ground state is in some doubt; see the notes after the results.", "structure": {"origin_choice": 2, "cell": {"a": 9.459}, "sites": [["K", "8a", 0.125, 0.125, 0.125], ["Bi", "16d", 0.5, 0.5, 0.5]], "relaxed_in": "r²SCAN+rVV10", "starting_structure": "a calculated one from the Materials Project"}, "values": {"filled_shells": {"K 3p": {"electrons_per_atom": 6.0, "centre_eV": -15.28, "lower_mark_eV": -15.4, "upper_mark_eV": -15.2}, "Bi 6s": {"electrons_per_atom": 1.9, "centre_eV": -10.77, "lower_mark_eV": -12.6, "upper_mark_eV": -6.9}, "Bi 6p": {"electrons_per_atom": 3.4, "centre_eV": -2.46, "lower_mark_eV": -6.1, "upper_mark_eV": -0.6}}, "states_at_the_fermi_level_per_eV_per_atom": 0.38, "mean_states_per_eV_per_atom_in_ranges_from_the_fermi_level": {"−1.5 to 0 eV": 0.43, "−0.3 to 0 eV": 0.41, "0 to 0.3 eV": 0.4, "0 to 1.5 eV": 0.39}, "shares_at_the_fermi_level_percent": {"Bi 6p": 89, "Bi 6s": 5, "the rest": 6}, "states_at_the_fermi_level_per_eV_per_atom_of_its_element": {"Bi 6s": 0.03, "Bi 6p": 0.51}}, "ground_state": {"method": "r²SCAN+rVV10", "program": "our DFT code", "energy_above_hull_meV_per_atom": 0, "magnetic_order": "none"}, "notes_on_the_results": {"notes": ["Within 1.5 eV of the Fermi level the density of states, per eV and atom and averaged over about 0.1 eV, is highest (0.57) at +0.80 eV. Within 1.5 eV of the Fermi level it is lowest (0.31) at +1.25 eV.", "The remaining notes are on the crystal's structure and ground state.", "Learned potentials relaxed some other structures of this formula and put them higher, and DFT didn't calculate them, so one may still be lower."]}, "run_times": {"this_property": ["Our DFT code, r²SCAN+rVV10 single point with density of states (6 atoms, 7×7×7 k-mesh, 12×12×12 k-mesh for the density of states): 22 s on 4 vCPUs (AMD EPYC)."]}}